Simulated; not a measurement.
{"formula": "NdNi2In", "space_group": "Pmma", "property": "surface energy and work function", "of": {"face": "(1 0 1)", "terminations": ["Nd, with Ni at 0.10 Å beneath it as cut", "Ni, with In at 0.23 Å beneath it as cut"]}, "method": {"name": "r²SCAN on a slab", "program": "our DFT code", "known_error": "In our r²SCAN tests, work functions were 0.2 eV too low on average and up to 0.7 (37 faces of 16 crystals), and five elements' mean surface energies within 21% of measurement; compounds' are untested."}, "notes": ["The slab has no spin, so any moment that Ni would take up at the face is left out.", "The surface stress is rough: in our test on one face of a metal, it went from 0.8 to 1.9 N/m with the mesh and the thickness.", "The cut breaks 16.9 Nd–In (3.32 to 3.41 Å), 14.0 Nd–Ni (2.70 to 3.10 Å), 11.2 Ni–Ni (2.52 to 2.99 Å) and 2.8 Ni–In (2.74 Å) bonds per nm², for the two new faces together.", "The slab's two sides differ, so its energy and stress are their means, and any pair of numbers is in the order of the terminations.", "The slab is bare and stoichiometric. A learned potential (PET-OMat) chose its cut and starting positions, from which r²SCAN relaxed it, with its middle held. A reconstruction may have been missed, and no other thickness was tried.", "The remaining notes are on the crystal's structure and ground state.", "Nd is calculated as trivalent, with its 4f electrons held in the core, so their moment and levels are left out. Its PAW file is pslibrary's, regenerated with an added f projector that was set by agreement with VASP."], "structure": {"cell": {"a": 5.172, "b": 4.051, "c": 7.104}, "sites": [["Nd", "2e", 0.25, 0, 0.2748], ["Ni", "2b", 0, 0.5, 0], ["Ni", "2e", 0.25, 0, 0.895], ["In", "2f", 0.25, 0.5, 0.6603]], "relaxed_in": "r²SCAN", "starting_structure": "a calculated one from the Materials Project", "slab": {"atoms": 24, "thickness_A": 12.5, "surface_cell": {"a": 4.05, "b": 8.79, "gamma": 90.0}}}, "values": {"mean_surface_energy_J_per_m2": 1.3, "work_function_eV": [2.89, 4.21], "mean_tensile_surface_stress_averaged_over_directions_N_per_m": 1.4, "outer_atoms_move_out_from_slab_middle_A": [{"Nd": 0.0}, {"Ni": -0.29}]}, "ground_state": {"method": "r²SCAN", "program": "our DFT code", "energy_above_hull_meV_per_atom": 0, "magnetic_order_without_4f_moments": "none"}, "run_times": {"this_property": ["The learned potential PET-OMat, first guess at the structure, which DFT may not use (8 atoms): 8 s on 4 vCPUs (AMD EPYC).", "The learned potential PET-OMat, screening and relaxations of candidate slabs, 3 runs (at most 112 atoms): from 36 s (1 face) to 2.3 min (12 faces) on 16 vCPUs, summing to 3.6 min.", "Our DFT code, r²SCAN relaxation in a fixed cell (16 atoms, 63 k-points, cell with vacuum, 4 steps): 13 s on 16 vCPUs (AMD EPYC).", "Our DFT code, r²SCAN single point, 2 runs: 23 s (16 atoms, 154 k-points, cell with vacuum) and 36 s (8 atoms, 1,540 k-points) on 16 vCPUs (AMD EPYC).", "Our DFT code, r²SCAN relaxation in a fixed cell, 3 runs (cell with vacuum): from 1.7 min (48 atoms, 30 k-points, 4 steps) to 1.8 min (24 atoms, 45 k-points, 5 steps) on 16 vCPUs (Intel Xeon), summing to 5.3 min.", "Our DFT code, r²SCAN single point, 6 runs: from 23 s (8 atoms, 1,456 k-points) to 3.2 min (48 atoms, 56 k-points, cell with vacuum) on 16 vCPUs (Intel Xeon), summing to 8.5 min.", "Together these used 5.0 vCPU-hours.", "These runs were for 4 cuts of its faces together."]}}